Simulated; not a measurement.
{"formula": "CaLa3Au2", "space_group": "Pmc2_1", "property": "surface energy and work function", "of": {"face": "(0 0 1)", "terminations": ["La, with 2 Au at 0.73 Å, La at 1.48 Å and La at 2.59 Å beneath it as cut", "Ca, with La at 0.10 Å beneath it as cut"]}, "method": {"name": "r²SCAN on a slab", "program": "dft", "known_error": "In our r²SCAN tests, work functions were 0.2 eV too low on average and up to 0.7 (37 faces of 16 crystals), and five elements' mean surface energies within 21% of measurement; compounds' are untested."}, "notes": ["The surface stress is rough: in our test on one face of a metal, it went from 0.8 to 1.9 N/m with the mesh and the thickness.", "The cut breaks 10.4 La–La (3.53 to 3.81 Å), 8.3 La–Au (3.04 to 3.26 Å), 6.2 Ca–Au (3.08 to 3.80 Å) and 4.1 Ca–La (3.73 Å) bonds per nm², for the two new faces together.", "The slab's two sides differ, so its energy and stress are their means, and any pair of numbers is in the order of the terminations.", "The slab is bare and stoichiometric. A learned potential (PET-OMat) chose its cut and starting positions, from which r²SCAN relaxed it, with its middle held. A reconstruction may have been missed, and no other thickness was tried.", "The values leave out spin–orbit coupling."], "values": {"mean_surface_energy_J_per_m2": 0.85, "work_function_eV": [2.36, 2.69], "mean_tensile_surface_stress_averaged_over_directions_N_per_m": 1.2, "outer_atoms_move_out_from_slab_middle_A": [{"La": 0.03}, {"Ca": -0.05}]}, "structure": {"cell": {"a": 5.152, "b": 9.356, "c": 7.543}, "sites": [["Ca", "2a", 0, 0.075, 0], ["La", "2a", 0, 0.3388, 0.3565], ["La", "2b", 0.5, 0.1656, 0.66], ["La", "2b", 0.5, 0.4145, 0.0126], ["Au", "2a", 0, 0.3422, 0.7626], ["Au", "2b", 0.5, 0.1508, 0.2571]], "relaxed_in": "r²SCAN", "starting_structure": "a calculated one from the Alexandria database", "slab": {"atoms": 24, "thickness_A": 15.1, "surface_cell": {"a": 5.15, "b": 9.36, "gamma": 90.0}}}, "ground_state": {"method": "r²SCAN", "program": "dft", "energy_above_hull_meV_per_atom": 12, "magnetic_order": "none"}, "notes_on_the_results": {"notes": ["Another cut of this face gives 0.86 J/m², as the mean of its two sides."]}, "run_times": {"this_property": ["The learned potential PET-OMat, first guess at the structure, which DFT may not use (12 atoms): 9 s on 4 vCPUs (AMD EPYC).", "The learned potential PET-OMat, screening and relaxations of candidate slabs, 3 runs (at most 112 atoms): from 51 s (1 face) to 4.6 min (13 faces) on 16 vCPUs (AMD EPYC), summing to 6.6 min.", "r²SCAN relaxation in a fixed cell, 5 runs (24 atoms, cell with vacuum): from 42 s (21 k-points, 6 steps) to 2.9 min (21 k-points, 5 steps) on 16 vCPUs, summing to 7.6 min.", "r²SCAN single point, 8 runs: from 37 s (12 atoms, 660 k-points) to 97 s (24 atoms, 55 k-points, cell with vacuum) on 16 vCPUs, summing to 8.2 min.", "Together these used 6.0 vCPU-hours.", "These runs were for 5 cuts of its faces together."]}}